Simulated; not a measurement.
{"formula": "HfNiRuZn", "space_group": "Pmmm", "property": "orbital make-up of the electronic states", "method": {"name": "r²SCAN, with Löwdin's projections of the states", "program": "our DFT code", "known_error": "In our tests on 61 crystals, our DFT code and VASP agreed within 0.05 eV on a centre and 1 point on a share nine times in ten, but another choice of orbitals often changes a share by 10 to 60% of itself, and typically moves a centre by 0.1 eV, or by 0.3 for an early metal's d and 0.7 for a metal's p."}, "notes": ["Our DFT code projects the states on free atoms' orbitals, made orthogonal by Löwdin's method, and our own script averages over energy, so counts and shares are approximate.", "A shell's centre is the mean energy of the middle 80% of its filled states, over all its element's atoms, and its marks are the means around their 10% and 90% points. Its count includes its share of the bonds, so a formally empty shell has one too.", "In our tests against measurement (in arXiv:1505.05245 and arXiv:2007.11150), r²SCAN put the d states of Zn and Cd 1.6 to 3.2 eV too high.", "Energies are from the Fermi level, and states are counted down to −12 eV, or −17 for Hf 5d and Zn 3d. A shell may have gaps between its marks, so its centre is a mean and needn't be a level. Weight in a distant band can pull a mark far out, and the centre too.", "Densities of states are of both spins, and are converged to about 5%, except beside narrow peaks and in dips. Those at the Fermi level are averaged over about 0.1 eV, so beside a steep edge they take in its tail.", "The rest of the states lies in shells that aren't named, such as most elements' outer s, or in no orbital, as between the atoms. Most metals' empty p shells aren't projected on, so their neighbours' counts and shares take in part of that weight.", "These states are calculated without spin–orbit coupling, which would split Hf 5d."], "structure": {"cell": {"a": 3.372, "b": 4.081, "c": 4.148}, "sites": [["Hf", "1a", 0, 0, 0], ["Ni", "1d", 0.5, 0, 0.5], ["Ru", "1f", 0.5, 0.5, 0], ["Zn", "1g", 0, 0.5, 0.5]], "relaxed_in": "r²SCAN", "starting_structure": "a calculated one from the Alexandria database"}, "values": {"filled_shells": {"Hf 5d": {"electrons_per_atom": 3.2, "centre_eV": -3.26, "lower_mark_eV": -5.8, "upper_mark_eV": -1.1}, "Ni 3d": {"electrons_per_atom": 8.9, "centre_eV": -2.21, "lower_mark_eV": -3.5, "upper_mark_eV": -1.2}, "Ru 4d": {"electrons_per_atom": 7.6, "centre_eV": -2.61, "lower_mark_eV": -4.7, "upper_mark_eV": -1.0}, "Zn 3d": {"electrons_per_atom": 9.9, "centre_eV": -7.44, "lower_mark_eV": -7.6, "upper_mark_eV": -7.0}}, "states_at_the_fermi_level_per_eV_per_atom": 0.17, "mean_states_per_eV_per_atom_in_ranges_from_the_fermi_level": {"−1.5 to 0 eV": 0.74, "−0.3 to 0 eV": 0.11, "0 to 0.3 eV": 0.26, "0 to 1.5 eV": 0.55}, "shares_at_the_fermi_level_percent": {"Hf 5d": 29, "Ru 4d": 17, "Ni 3d": 17, "Zn 3d": 1, "the rest": 36}, "states_at_the_fermi_level_per_eV_per_atom_of_its_element": {"Hf 5d": 0.2, "Ni 3d": 0.12, "Ru 4d": 0.12, "Zn 3d": 0.009}}, "ground_state": {"method": "r²SCAN", "program": "our DFT code", "energy_above_hull_meV_per_atom": 94, "magnetic_order": "none"}, "notes_on_the_results": {"notes": ["Within 1.5 eV of the Fermi level the density of states, per eV and atom and averaged over about 0.1 eV, is highest (1.72) at the lower end of that range. Within 1.5 eV of the Fermi level it is lowest (0.11) at −0.15 eV."]}, "run_times": {"this_property": ["Our DFT code, r²SCAN single point with density of states (4 atoms, 891 k-points, 4,864-point k-mesh for the density of states): 77 s on 4 vCPUs (Intel Xeon)."]}}